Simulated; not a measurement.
{"formula": "K3Cu2MgF9", "space_group": "Pmmm", "property": "magnetic ground state among collinear orders", "method": {"name": "r²SCAN+U (U = 3 eV on Cu)", "program": "dft", "known_error": "It can choose the wrong order, or give one to a crystal that really has none, and on three antiferromagnets of divalent Cu in our tests, r²SCAN with a U made the strongest coupling 1.3 to 1.9 times the measured one. Its competing phases and elements may have used any of our builds. Put on one zero, their energies agreed within 0.13 meV per atom in nine of ten, but about one magnetic run in fifty ended in another state."}, "notes": ["The moments are spins alone, and a site's is that within a sphere whose radius is about 0.4 of its atom's shortest bond.", "A label such as F5 counts that element's sites, in the structure's order.", "In our tests on five chlorides and bromides, the gap in r²SCAN with a U was up to 1.5 eV too narrow. We have tested no fluoride, whose gap may be several eV too narrow.", "With a U, an order of the d orbitals can distort a crystal far more than it really does."], "caution": "Some of these results are doubtful; see the notes after them.", "values": {"magnetic_order": "antiferromagnetic", "kind_of_order_is_decided_in_this_method": false, "net_moment_μB_per_formula_unit": 0.0, "site_moments_μB": {"Cu": [0.82, -0.82], "F5": [0.03, -0.03]}, "list_of_orders": [{"order": "spins opposed in all of the Cu–Cu pairs at 3.93 Å, all at 4.28 Å and none at 8.30 Å", "energy_meV_per_magnetic_atom": -51}, {"order": "spins opposed in all of the Cu–Cu pairs at 3.93 Å, all at 4.28 Å and all at 8.30 Å", "energy_meV_per_magnetic_atom": -51}, {"order": "spins opposed in all of the Cu–Cu pairs at 3.93 Å, none at 4.28 Å and all at 8.30 Å", "energy_meV_per_magnetic_atom": -50}, {"order": "spins opposed in all of the Cu–Cu pairs at 3.93 Å, none at 4.28 Å and none at 8.30 Å", "energy_meV_per_magnetic_atom": -50}, {"order": "the ground state's order (spins opposed in half of the Cu–Cu pairs at 3.93 Å, all at 4.28 Å and none at 8.30 Å)", "energy_meV_per_magnetic_atom": -33}, {"order": "parallel spins", "energy_meV_per_magnetic_atom": 0}]}, "structure": {"cell": {"a": 3.871, "b": 4.044, "c": 12.368}, "sites": [["K", "1a", 0, 0, 0], ["K", "2q", 0, 0, 0.3364], ["Cu", "2t", 0.5, 0.5, 0.1693], ["Mg", "1h", 0.5, 0.5, 0.5], ["F", "1d", 0.5, 0, 0.5], ["F", "1f", 0.5, 0.5, 0], ["F", "1g", 0, 0.5, 0.5], ["F", "2r", 0, 0.5, 0.169], ["F", "2s", 0.5, 0, 0.1688], ["F", "2t", 0.5, 0.5, 0.3389]], "relaxed_in": "r²SCAN+U (U = 3 eV on Cu)", "starting_structure": "a calculated one from the Materials Project"}, "ground_state": {"method": "r²SCAN+U", "program": "dft", "energy_above_hull_meV_per_atom": 24}, "notes_on_the_results": {"notes": ["By their coarse meshes of k-points, the list's energies can be several meV off.", "The crystal's relaxation began in space group P4/mmm with 15 atoms in the primitive cell, and didn't keep that symmetry.", "Spins are opposed in all of the Cu–Cu pairs at 3.87 Å and in none at 4.04 Å. The spins form (101) layers 1.2 to 2.4 Å apart, two up and two down. The pairs that F bridges at over 140° are Cu–F–Cu at 3.87 Å (180°) and 4.19 Å (180°), all opposed; and Cu–F–Cu at 4.04 Å (180°), all parallel.", "This is the lowest state found from 13 collinear starts. The list's distances and energies, per Cu, are from rougher runs with fewer k-points, on the structure relaxed from parallel spins. With the two compared states relaxed and with the full k-points, this state lies 52 meV per Cu below parallel spins. The order that is lowest in the list ends 0.7 meV per Cu above this one. The list leaves out further states, from −33 up.", "This order drops a symmetry axis through the Cu ions, whose partly filled d level can then take a filling of its orbitals that parallel spins may have missed. So its difference from parallel spins may not be a coupling of the spins, and the order is in doubt.", "The electrons with a U may settle in several states, and this is the lowest that a search found in this cell. The orbitals with a U have less symmetry than the starting structure, and the atoms were free to follow. A run that starts from free atoms' orbitals, with high parallel spins, ends instead in another insulating state. That lies 2 meV per atom above the lowest state that a search of the orbitals finds, with both on a starting guess that a learned potential had relaxed and DFT hadn't."]}}